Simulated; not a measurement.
{"formula": "SrPd3Pt2", "space_group": "P6/mmm", "property": "optical response and colour of a metal", "method": {"name": "r²SCAN", "program": "dft", "known_error": "In our tests on 21 metals, its reflectance near 633 nm missed the measured one by 4 percentage points in the median, but by 19 to 28 in copper, TiN and AuAl₂, and in an earlier test by 38 in VN."}, "notes": ["The spectrum is that of independent particles, without local fields or spin–orbit coupling. The free electrons' damping isn't calculated, but taken as 0.1 eV. The transitions between bands are smeared by 0.1 eV, and their lifetimes, which would smooth peaks and dips, are left out.", "A reflectance is a flat surface's at normal incidence, and the colour is that of its mirror reflection in daylight. They and ε are means over polarisations. The film is free-standing and has that mean ε, and the sunlight is AM1.5G. The sphere is far smaller than the wavelength, and a value for a range is a mean over photon energy.", "The lowest plasmon is taken as the first energy at which ε₁ rises through zero with an ε₂ under 2, or under 5 if that zero is sharp. The strongest peak of energy loss can lie far higher."], "values": {"unscreened_plasma_energy_of_free_electrons_eV": 4.77, "least_unscreened_plasma_energy_over_polarisations_eV": 3.89, "polarisation_of_plasmon_and_onset": "along c", "lowest_plasmon_eV": 7.58, "interband_onset_eV": null, "reflectance_percent": {"450 nm": 59, "550 nm": 64, "633 nm": 61, "650 nm": 63}, "permittivity_at_633_nm": {"ε1": -7.3, "ε2": 19}, "interband_ε2": {"0.5 eV": 64, "0.75 eV": 49, "1 eV": 37, "1.25 eV": 32, "1.5 eV": 30, "2 eV": 19, "3 eV": 9.5, "5 eV": 4.9}, "plasmonic_quality_−ε1/ε2_at_633_nm": 0.39, "colour_CIELAB": {"L*": 83, "a*": -3, "b*": 3, "C*": 4}, "sunlight_absorbed_by_an_opaque_piece_percent": 35, "daylight_through_a_10_nm_film_percent": 23, "width_of_hyperbolic_range_eV": 0.0, "absorption_of_a_small_sphere_in_water_um2_per_um3": {"400 to 700 nm": 17, "700 to 1350 nm": 4.2}, "mean_interband_ε2_from_800_to_2500_nm": 41}, "structure": {"cell": {"a": 5.458, "c": 4.343}, "sites": [["Sr", "1a", 0, 0, 0], ["Pd", "3g", 0.5, 0, 0.5], ["Pt", "2c", "1/3", "2/3", 0]], "relaxed_in": "r²SCAN", "starting_structure": "a calculated one from the Open Quantum Materials Database"}, "ground_state": {"method": "r²SCAN", "program": "dft", "energy_above_hull_meV_per_atom": 78, "magnetic_order": "none"}, "notes_on_the_results": {"notes": ["The free electrons' plasma energy is 4.77 eV (3.9 across c and 6.2 along c). The plasmon is given for light polarised along c, where the crystal conducts best. With the transitions between bands, the lowest plasmon lies at 7.58 eV, where that polarisation's ε₁ rises through zero and ε₂, with the free electrons' part, is 1.3. By axis, the lowest plasmons are: none under 8 eV (a zero at 1.29 eV is too damped) across c and 7.58 eV along c.", "For light polarised along c, the ε₂ of the transitions between bands is already over 1 at 0.3 eV, the lowest energy that is looked at, so no onset is given. A clear window, in which it stays under 1 just above the plasmon, is looked for only where the plasmon lies under 5 eV.", "At 633 nm, by axis, ε is −3.4 + 19i across c and −15 + 18i along c. Depending on the polarisation, it reflects 57% across c and 71% along c, a contrast of 15 points by the unrounded values.", "The absorption of a small sphere of it in water has no strong, clear peak between 0.5 and 5 eV, but rises to 108 μm² per μm³ by 5 eV. The sphere's plasmon needs ε₁ near −3.5 and a small ε₂.", "From 7.58 eV to 8 eV, the highest that is looked at, ε₁ is negative for one polarisation and positive for another, and that is the widest of several such stretches. But to count as hyperbolic it has to be larger in size than ε₂ in both, and no such range is 0.05 eV wide. Within that stretch it comes nearest at 7.68 eV, where ε is −0.43 + 2.8i across c and 0.23 + 1.3i along c."]}, "run_times": {"this_property": ["r²SCAN single point with independent-particle optics (6 atoms, 640 k-points, 115 bands, k·p interpolation between the k-points): 51 s on 4 vCPUs (AMD EPYC)."]}}